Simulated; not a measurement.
{"series": "Permittivity and gap: rutile TiO₂ with 2 Al for Ti and 1 O vacancy in 8 formula units, in the lowest arrangement found, as a (hkl) film clamped to the lattice of RuO₂", "what_changes": "the film's plane", "about": "These values are gathered from the members' own records, and the series may have further members that aren't given here. A pair of members is compared in the methods that have both. The methods disagree on it if two put it in opposite orders, each by more than any stated margin, and it's otherwise too close to tell if one is within that margin. Signs are counted likewise. A percentage is null where the mean size is within the margin. Agreement between methods doesn't show that they're right.", "quantities": [{"quantity": "1000 over the static permittivity normal to the film", "methods_and_checks": ["DFT in VASP at 0 K, in small ordered cells, from structures that the learned potential PET-MAD proposed. Each functional has its own relaxations. A ferroelectric cell's permittivity is that of one frozen domain. So a dopant or strain that makes it more polar can lower it here, and yet raise it at room temperature, by bringing the Curie point nearer. No such permittivity has a check against measurements. Of the checks against measurements that bear on such cells, r²SCAN+rVV10 passed 1 and missed 4, as the members' records say. It missed the check of changes with doping and alloying. A doped cell is one arrangement in one shape of cell, either of which can decide the sign of a change. Undoped rutile TiO₂ is much too soft here. Its permittivity in r²SCAN+rVV10 is about 270 along a and 440 along c, against a measured 90 and 167 at room temperature, and 115 and 251 at 4 K (Samara and Peercy). So it probably turns polar too readily with strain or dopants. In PBEsol even the stress-free crystal distorts, by its vibration at (½, ½, ¼), which the real one doesn't."], "members": [{"member": "(001)", "note": "As the cell repeats, its added Al atoms form endless sheets of sites under 4.7 Å apart. By formal charges, its ions' shifts give a polarisation in µC/cm² of 11.2 in r²SCAN+rVV10, 12.4 in PBEsol and 10.5 in the LDA. Since the film keeps the shear of its dopants' order, lengths in its plane differ by up to 1.5% in r²SCAN+rVV10 from those of an unsheared film on that electrode, whose permittivity could differ by tens of percent. Its own record lists a doubt.", "r²SCAN+rVV10": 15.7, "PBEsol": 13.8, "LDA": 15.8}, {"member": "(100)", "note": "As the cell repeats, its added Al atoms form endless sheets of sites under 4.7 Å apart. By formal charges, its ions' shifts give a polarisation in µC/cm² of 17.8 in r²SCAN+rVV10, 19 in PBEsol and 16.9 in the LDA. Its own record lists a doubt.", "r²SCAN+rVV10": 31.7, "PBEsol": 30.8, "LDA": 30.3}, {"member": "(101)", "note": "As the cell repeats, its added Al atoms form endless sheets of sites under 4.7 Å apart. By formal charges, its ions' shifts give a polarisation in µC/cm² of 11.8 in r²SCAN+rVV10, 12.7 in PBEsol and 10.8 in the LDA. Since the film keeps the shear of its dopants' order, lengths in its plane differ by up to 1.2% in r²SCAN+rVV10 from those of an unsheared film on that electrode, whose permittivity could differ by tens of percent. Its own record lists a doubt.", "r²SCAN+rVV10": 16.9, "PBEsol": 14.9, "LDA": 16.9}, {"member": "(110)", "note": "As the cell repeats, its added Al atoms form endless sheets of sites under 4.7 Å apart. By formal charges, its ions' shifts give a polarisation in µC/cm² of 17.8 in r²SCAN+rVV10, 18.8 in PBEsol and 17 in the LDA. Since the film keeps the shear of its dopants' order, lengths in its plane differ by up to 1.5% in r²SCAN+rVV10 from those of an unsheared film on that electrode, whose permittivity could differ by tens of percent. Its own record lists a doubt.", "r²SCAN+rVV10": 31.6, "PBEsol": 33.0, "LDA": 30.3}], "agreement": {"margin": 0.5, "all methods": {"on_each_member's_sign": {"agree": 4, "disagree": 0}, "on_each_pair's_order": {"agree": 5, "disagree": 0, "too_close_to_tell": 1}}, "PBEsol against r²SCAN+rVV10": {"on_each_member's_sign": {"agree": 4, "disagree": 0}, "on_each_pair's_order": {"agree": 5, "disagree": 0, "too_close_to_tell": 1}, "mean_difference": -0.85, "mean_absolute_difference_as_percent_of_the_mean_size": 6.5, "mean_absolute_difference_in_changes_between_members_as_percent_of_their_mean_size": 17.9}, "LDA against r²SCAN+rVV10": {"on_each_member's_sign": {"agree": 4, "disagree": 0}, "on_each_pair's_order": {"agree": 5, "disagree": 0, "too_close_to_tell": 1}, "mean_difference": -0.65, "mean_absolute_difference_as_percent_of_the_mean_size": 2.9, "mean_absolute_difference_in_changes_between_members_as_percent_of_their_mean_size": 9.3}}}, {"quantity": "1000 over the mean static permittivity", "methods_and_checks": ["DFT in VASP at 0 K, in small ordered cells, from structures that the learned potential PET-MAD proposed. Each functional has its own relaxations. A ferroelectric cell's permittivity is that of one frozen domain. So a dopant or strain that makes it more polar can lower it here, and yet raise it at room temperature, by bringing the Curie point nearer. No such permittivity has a check against measurements. Of the checks against measurements that bear on such cells, r²SCAN+rVV10 passed 1 and missed 4, as the members' records say. It missed the check of changes with doping and alloying. A doped cell is one arrangement in one shape of cell, either of which can decide the sign of a change. Undoped rutile TiO₂ is much too soft here. Its permittivity in r²SCAN+rVV10 is about 270 along a and 440 along c, against a measured 90 and 167 at room temperature, and 115 and 251 at 4 K (Samara and Peercy). So it probably turns polar too readily with strain or dopants. In PBEsol even the stress-free crystal distorts, by its vibration at (½, ½, ¼), which the real one doesn't."], "members": [{"member": "(001)", "note": "As the cell repeats, its added Al atoms form endless sheets of sites under 4.7 Å apart. By formal charges, its ions' shifts give a polarisation in µC/cm² of 11.2 in r²SCAN+rVV10, 12.4 in PBEsol and 10.5 in the LDA. Since the film keeps the shear of its dopants' order, lengths in its plane differ by up to 1.5% in r²SCAN+rVV10 from those of an unsheared film on that electrode, whose permittivity could differ by tens of percent. Its own record lists a doubt.", "r²SCAN+rVV10": 23.6, "PBEsol": 22.2, "LDA": 22.8}, {"member": "(100)", "note": "As the cell repeats, its added Al atoms form endless sheets of sites under 4.7 Å apart. By formal charges, its ions' shifts give a polarisation in µC/cm² of 17.8 in r²SCAN+rVV10, 19 in PBEsol and 16.9 in the LDA. Its own record lists a doubt.", "r²SCAN+rVV10": 23.5, "PBEsol": 23.9, "LDA": 21.4}, {"member": "(101)", "note": "As the cell repeats, its added Al atoms form endless sheets of sites under 4.7 Å apart. By formal charges, its ions' shifts give a polarisation in µC/cm² of 11.8 in r²SCAN+rVV10, 12.7 in PBEsol and 10.8 in the LDA. Since the film keeps the shear of its dopants' order, lengths in its plane differ by up to 1.2% in r²SCAN+rVV10 from those of an unsheared film on that electrode, whose permittivity could differ by tens of percent. Its own record lists a doubt.", "r²SCAN+rVV10": 23.5, "PBEsol": 22.0, "LDA": 22.8}, {"member": "(110)", "note": "As the cell repeats, its added Al atoms form endless sheets of sites under 4.7 Å apart. By formal charges, its ions' shifts give a polarisation in µC/cm² of 17.8 in r²SCAN+rVV10, 18.8 in PBEsol and 17 in the LDA. Since the film keeps the shear of its dopants' order, lengths in its plane differ by up to 1.5% in r²SCAN+rVV10 from those of an unsheared film on that electrode, whose permittivity could differ by tens of percent. Its own record lists a doubt.", "r²SCAN+rVV10": 23.7, "PBEsol": 23.3, "LDA": 21.5}], "agreement": {"margin": 0.4, "all methods": {"on_each_member's_sign": {"agree": 4, "disagree": 0}, "on_each_pair's_order": {"agree": 0, "disagree": 4, "too_close_to_tell": 2}}, "PBEsol against r²SCAN+rVV10": {"on_each_member's_sign": {"agree": 4, "disagree": 0}, "on_each_pair's_order": {"agree": 0, "disagree": 0, "too_close_to_tell": 6}, "mean_difference": -0.725, "mean_absolute_difference_as_percent_of_the_mean_size": 3.9, "mean_absolute_difference_in_changes_between_members_as_percent_of_their_mean_size": null}, "LDA against r²SCAN+rVV10": {"on_each_member's_sign": {"agree": 4, "disagree": 0}, "on_each_pair's_order": {"agree": 0, "disagree": 0, "too_close_to_tell": 6}, "mean_difference": -1.45, "mean_absolute_difference_as_percent_of_the_mean_size": 6.2, "mean_absolute_difference_in_changes_between_members_as_percent_of_their_mean_size": null}}}, {"quantity": "the permittivity between fields of ±1 MV/cm normal to the film", "methods_and_checks": ["DFT in VASP at 0 K, in small ordered cells, from structures that the learned potential PET-MAD proposed. Each functional has its own relaxations. Of the checks against measurements that bear on such cells, r²SCAN+rVV10 passed none and missed 1, as the members' records say. A doped cell is one arrangement in one shape of cell, either of which can decide the sign of a change."], "members": [{"member": "(001)", "note": "As the cell repeats, its added Al atoms form endless sheets of sites under 4.7 Å apart. Since the film keeps the shear of its dopants' order, lengths in its plane differ by up to 1.5% in r²SCAN+rVV10 from those of an unsheared film on that electrode, whose permittivity could differ by tens of percent. Its own record lists a doubt.", "r²SCAN+rVV10": 62.8, "PBEsol": 71.0, "LDA": 62.7}, {"member": "(100)", "note": "As the cell repeats, its added Al atoms form endless sheets of sites under 4.7 Å apart. Its own record lists a doubt.", "r²SCAN+rVV10": 31.7, "PBEsol": 32.5, "LDA": 33.0}, {"member": "(101)", "note": "As the cell repeats, its added Al atoms form endless sheets of sites under 4.7 Å apart. Since the film keeps the shear of its dopants' order, lengths in its plane differ by up to 1.2% in r²SCAN+rVV10 from those of an unsheared film on that electrode, whose permittivity could differ by tens of percent. Its own record lists a doubt.", "r²SCAN+rVV10": 58.7, "PBEsol": 66.0, "LDA": 58.6}, {"member": "(110)", "note": "As the cell repeats, its added Al atoms form endless sheets of sites under 4.7 Å apart. Since the film keeps the shear of its dopants' order, lengths in its plane differ by up to 1.5% in r²SCAN+rVV10 from those of an unsheared film on that electrode, whose permittivity could differ by tens of percent. Its own record lists a doubt.", "r²SCAN+rVV10": 31.8, "PBEsol": 30.4, "LDA": 33.3}], "agreement": {"margin": 1.9, "all methods": {"on_each_member's_sign": {"agree": 4, "disagree": 0}, "on_each_pair's_order": {"agree": 5, "disagree": 0, "too_close_to_tell": 1}}, "PBEsol against r²SCAN+rVV10": {"on_each_member's_sign": {"agree": 4, "disagree": 0}, "on_each_pair's_order": {"agree": 5, "disagree": 0, "too_close_to_tell": 1}, "mean_difference": 3.72, "mean_absolute_difference_as_percent_of_the_mean_size": 9.6, "mean_absolute_difference_in_changes_between_members_as_percent_of_their_mean_size": 29.4}, "LDA against r²SCAN+rVV10": {"on_each_member's_sign": {"agree": 4, "disagree": 0}, "on_each_pair's_order": {"agree": 5, "disagree": 0, "too_close_to_tell": 1}, "mean_difference": 0.65, "mean_absolute_difference_as_percent_of_the_mean_size": 1.6, "mean_absolute_difference_in_changes_between_members_as_percent_of_their_mean_size": 5.2}}}, {"quantity": "the gap, in eV", "methods_and_checks": ["DFT in VASP at 0 K, in small ordered cells, from structures that the learned potential PET-MAD proposed. Each functional has its own relaxations, but for the hybrids and any G₀W₀, which are on the r²SCAN+rVV10 structures. Of the checks against measurements that bear on such cells, HSE06 passed 1 and missed none, as the members' records say. A doped cell is one arrangement in one shape of cell, either of which can decide the sign of a change."], "members": [{"member": "(001)", "note": "As the cell repeats, its added Al atoms form endless sheets of sites under 4.7 Å apart. Since the film keeps the shear of its dopants' order, lengths in its plane differ by up to 1.5% in r²SCAN+rVV10 from those of an unsheared film on that electrode, whose permittivity could differ by tens of percent. Its own record lists a doubt.", "r²SCAN+rVV10": 2.6, "PBEsol": 2.2, "LDA": 2.18, "HSE06": 3.85, "dielectric-dependent hybrid": 3.8}, {"member": "(100)", "note": "As the cell repeats, its added Al atoms form endless sheets of sites under 4.7 Å apart. Its own record lists a doubt.", "r²SCAN+rVV10": 2.56, "PBEsol": 2.19, "LDA": 2.17, "HSE06": 3.81, "dielectric-dependent hybrid": 3.78}, {"member": "(101)", "note": "As the cell repeats, its added Al atoms form endless sheets of sites under 4.7 Å apart. Since the film keeps the shear of its dopants' order, lengths in its plane differ by up to 1.2% in r²SCAN+rVV10 from those of an unsheared film on that electrode, whose permittivity could differ by tens of percent. Its own record lists a doubt.", "r²SCAN+rVV10": 2.58, "PBEsol": 2.19, "LDA": 2.16, "HSE06": 3.82, "dielectric-dependent hybrid": 3.79}, {"member": "(110)", "note": "As the cell repeats, its added Al atoms form endless sheets of sites under 4.7 Å apart. Since the film keeps the shear of its dopants' order, lengths in its plane differ by up to 1.5% in r²SCAN+rVV10 from those of an unsheared film on that electrode, whose permittivity could differ by tens of percent. Its own record lists a doubt.", "r²SCAN+rVV10": 2.56, "PBEsol": 2.19, "LDA": 2.17, "HSE06": 3.81, "dielectric-dependent hybrid": 3.78}], "agreement": {"margin": 0.02, "all methods": {"on_each_member's_sign": {"agree": 4, "disagree": 0}, "on_each_pair's_order": {"agree": 0, "disagree": 0, "too_close_to_tell": 6}}, "PBEsol against r²SCAN+rVV10": {"on_each_member's_sign": {"agree": 4, "disagree": 0}, "on_each_pair's_order": {"agree": 0, "disagree": 0, "too_close_to_tell": 6}, "mean_difference": -0.383, "mean_absolute_difference_as_percent_of_the_mean_size": 14.9, "mean_absolute_difference_in_changes_between_members_as_percent_of_their_mean_size": 78.6}, "LDA against r²SCAN+rVV10": {"on_each_member's_sign": {"agree": 4, "disagree": 0}, "on_each_pair's_order": {"agree": 0, "disagree": 0, "too_close_to_tell": 6}, "mean_difference": -0.405, "mean_absolute_difference_as_percent_of_the_mean_size": 15.7, "mean_absolute_difference_in_changes_between_members_as_percent_of_their_mean_size": 85.7}, "HSE06 against r²SCAN+rVV10": {"on_each_member's_sign": {"agree": 4, "disagree": 0}, "on_each_pair's_order": {"agree": 2, "disagree": 0, "too_close_to_tell": 4}, "mean_difference": 1.25, "mean_absolute_difference_as_percent_of_the_mean_size": 48.4, "mean_absolute_difference_in_changes_between_members_as_percent_of_their_mean_size": 21.4}, "dielectric-dependent hybrid against r²SCAN+rVV10": {"on_each_member's_sign": {"agree": 4, "disagree": 0}, "on_each_pair's_order": {"agree": 0, "disagree": 0, "too_close_to_tell": 6}, "mean_difference": 1.21, "mean_absolute_difference_as_percent_of_the_mean_size": 47.1, "mean_absolute_difference_in_changes_between_members_as_percent_of_their_mean_size": 50.0}}}]}